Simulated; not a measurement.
{"formula": "CaAuBi2", "space_group": "P4/nmm", "property": "relaxed structure and formation energy", "method": {"name": "r²SCAN+rVV10", "program": "dft"}, "notes": ["A learned potential took the relaxation's first steps, and DFT finished it. No distortion of lower symmetry was looked for, except any that an order of spins or orbitals brings, so the crystal may be unstable against one.", "The hull is built from a list of measured and predicted phases of these elements, in the same method. Most of those were relaxed by a learned potential and then loosely by DFT, which in a few left the potential's cell as it was.", "In our tests the cohesive energies of 22 transition metals missed by 0.4 eV per atom on average, and a compound carries its elements' errors in proportion.", "Without spin–orbit coupling, which lowers free atoms of Tl, Pb, Bi and Po, the cohesive energy is too high.", "The states at the Fermi level are averaged over about 0.1 eV.", "A label such as Bi1 counts that element's sites, in the structure's order.", "The formation energy is relative to fcc Ca, fcc Au and rhombohedral Bi.", "Our list of phases has no other structure of this formula, so none was compared."], "values": {"formation_energy_eV_per_atom": -0.503, "energy_above_hull_meV_per_atom": 92, "cohesive_energy_eV_per_atom": 3.28, "band_gap_eV": 0.0, "states_at_fermi_level_per_eV_per_atom": 0.44, "unenhanced_sommerfeld_coefficient_mJ_per_K2_per_mol_of_atoms": 1.04, "density_g_per_cm3": 10.33, "volume_Å3_per_atom": 26.32, "magnetic_order": "none", "formation_energy_with_spin_orbit_eV_per_atom": -0.504, "band_gap_with_spin_orbit_eV": 0.0, "states_at_fermi_level_with_spin_orbit_per_eV_per_atom": 0.38, "dimensions_of_bonding": 3, "is_polar": false, "nearest_neighbours_Å": {"Au–Bi": 2.95, "Ca–Au": 3.22, "Bi–Bi": 3.29}, "neighbours": {"Ca": "4 Au at 3.22 Å and 8 Bi (4 at 3.32 and 4 at 3.51 Å) [1 more Bi at 4.04 Å]", "Au": "4 Bi at 2.95 Å, 4 Ca at 3.22 Å and 4 Au at 3.29 Å", "Bi1": "4 Bi at 3.29 Å and 4 Ca at 3.51 Å", "Bi2": "4 Au at 2.95 Å and 4 Ca at 3.32 Å"}, "lowest_mixture_of_other_formulas": [{"formula": "CaAuBi", "space_group": "F-43m", "share_of_atoms": 0.75, "formation_energy_eV_per_atom": -0.794, "structure_is_from": "the Materials Project"}, {"formula": "Bi", "share_of_atoms": 0.25}], "energy_above_that_mixture_meV_per_atom": 92}, "structure": {"origin_choice": 2, "cell": {"a": 4.657, "c": 9.706}, "sites": [["Ca", "2c", 0.25, 0.25, 0.2289], ["Au", "2a", 0.75, 0.25, 0], ["Bi", "2b", 0.75, 0.25, 0.5], ["Bi", "2c", 0.25, 0.25, 0.8128]], "relaxed_in": "r²SCAN+rVV10", "before_relaxation": {"source": "a calculated one from the Alexandria database", "space_group": "P4/nmm", "origin_choice": 2, "cell": {"a": 4.775, "c": 9.587}, "sites": [["Ca", "2c", 0.25, 0.25, 0.2208], ["Au", "2a", 0.75, 0.25, 0], ["Bi", "2b", 0.75, 0.25, 0.5], ["Bi", "2c", 0.25, 0.25, 0.8039]]}}, "notes_on_the_results": {"notes": ["The values with spin–orbit coupling rest on a further run, with no atom moved. All the others leave it out. The coupling's change in the states at the Fermi level is only rough, above all near a band's edge, since its tetrahedra aren't corrected for the bands' curvature.", "No lower state came from starting with parallel or opposed spins."], "on_the_method": {"known_error": "On compounds with a large volume per atom in our tests, it missed measured formation enthalpies by 0.06 eV per atom and volumes by 1.7% on average. Its competing phases and elements may have used any of our builds. Put on one zero, their energies agreed within 0.13 meV per atom in nine of ten, but about one magnetic run in fifty ended in another state."}}, "run_times": {"relaxation_and_ground_state": ["The learned potential PET-MAD, first guess at the structure, which DFT may not use (8 atoms): 14 s on 4 vCPUs (AMD EPYC).", "r²SCAN+rVV10 single point, 7 runs (8 atoms): from 8 s (144 k-points, light settings) to 35 s (144 k-points, spin-polarised, light settings) on 4 vCPUs (Intel Xeon), summing to 2.0 min.", "r²SCAN+rVV10 single point, 3 runs (16 atoms, 72 k-points, spin-polarised, light settings): 11 to 24 s each on 16 vCPUs, summing to 47 s.", "r²SCAN+rVV10 relaxation, 2 runs (8 atoms): 5 s (192 k-points, 5 steps) and 7 s (432 k-points, 4 steps) on 16 vCPUs (AMD EPYC).", "r²SCAN+rVV10 single point with band energies (8 atoms, 216 k-points, bands at 121 k-points): 13 s on 16 vCPUs (Intel Xeon).", "r²SCAN+rVV10 single point with density of states (8 atoms, 147 k-points, 1,176-point k-mesh for the density of states): 12 s on 16 vCPUs (Intel Xeon).", "r²SCAN+rVV10+SOC single point with density of states (8 atoms, 147 k-points, 1,176-point k-mesh for the density of states): 34 s on 16 vCPUs (Intel Xeon).", "Together these used 40 vCPU-minutes."]}}